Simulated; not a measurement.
{"formula": "YIrIn2", "space_group": "Cmcm", "property": "Mössbauer parameters", "of": {"nucleus": "193Ir"}, "method": {"name": "r²SCAN", "program": "dft", "known_error": "These runs use's own PAW data, which differ from the ground state's."}, "notes": ["Spin–orbit coupling is left out, which can move the gradients at and beside Ir and In. In our tests it moved some heavy elements' by next to nothing, and Bi's in Bi₂Se₃ by over half.", "The line was fitted to shifts from −2.26 to +0.26 mm/s, so one outside that range may be further off."], "structure": {"cell": {"a": 4.304, "b": 10.226, "c": 7.94}, "sites": [["Y", "4c", 0, 0.0708, 0.25], ["Ir", "4c", 0, 0.7797, 0.25], ["In", "8f", 0, 0.3566, 0.0505]], "relaxed_in": "r²SCAN", "starting_structure": "a calculated one from the Alexandria database"}, "values": {"sites": {"Ir": {"isomer_shift_mm_per_s": 0.28, "quadrupole_splitting_mm_per_s": -1.08, "Vzz_1e21_V_per_m2": -6.45, "asymmetry": 0.73, "Vzz_axis": "along a"}}}, "ground_state": {"method": "r²SCAN", "program": "dft", "energy_above_hull_meV_per_atom": 0, "magnetic_order": "none"}, "notes_on_the_results": {"notes": ["The parameters are for atoms at rest. Velocities are for the γ ray of 73 keV. The splitting has the sign of eQVzz, for the ground level's tabulated quadrupole moment Q of +751 mb (Stone, IAEA, INDC(NDS)-0833, 2021).", "By Löwdin's projections in the DFT code, Ir's d orbitals hold 8.22 electrons, and dxy + dx²−y² − (dxz + dyz)/2 − dz² is −0.03, with z along the axis of Vzz. These counts move charge from anions to cations, so they compare only between sites with like neighbours, and to about 0.03 electron. A positive imbalance makes Vzz more positive, but uneven p orbitals, which aren't counted, often outweigh it.", "The isomer shift is against Ir metal, from the density at the nucleus by a straight line that is fitted to the measured shifts of 7 sites. So few sites make the known error itself unsure, and five of them are complex ions, which we calculated in salts of our own choice."]}, "run_times": {"this_property": ["r²SCAN single point with electric field gradients (8 atoms, 2,240 k-points): 2.6 min on 4 vCPUs (Intel Xeon).", "r²SCAN single point with electric field gradients on a coarser k-mesh as a check (8 atoms, 1,024 k-points): 42 s on 4 vCPUs (Intel Xeon).", "r²SCAN single point (8 atoms, 540 k-points): 24 s on 4 vCPUs (AMD EPYC).", "Together these used 15 vCPU-minutes."]}}